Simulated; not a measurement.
{"formula": "MoRh2Pt", "space_group": "Amm2", "property": "orbital make-up of the electronic states", "method": {"name": "r²SCAN, with Löwdin's projections of the states", "program": "our DFT code", "known_error": "In our tests on 61 crystals, our DFT code and VASP agreed within 0.05 eV on a centre and 1 point on a share nine times in ten, but another choice of orbitals often changes a share by 10 to 60% of itself, and typically moves a centre by 0.1 eV, or by 0.3 for an early metal's d and 0.7 for a metal's p."}, "notes": ["Our DFT code projects the states on free atoms' orbitals, made orthogonal by Löwdin's method, and our own script averages over energy, so counts and shares are approximate.", "A shell's centre is the mean energy of the middle 80% of its filled states, over all its element's atoms, and its marks are the means around their 10% and 90% points. Its count includes its share of the bonds, so a formally empty shell has one too.", "Energies are from the Fermi level, and states are counted down to −12 eV, or −17 for Mo 4d. A shell may have gaps between its marks, so its centre is a mean and needn't be a level. Weight in a distant band can pull a mark far out, and the centre too.", "Densities of states are of both spins, and are converged to about 5%, except beside narrow peaks and in dips. Those at the Fermi level are averaged over about 0.1 eV, so beside a steep edge they take in its tail.", "The rest of the states lies in shells that aren't named, such as most elements' outer s, or in no orbital, as between the atoms. Most metals' empty p shells aren't projected on, so their neighbours' counts and shares take in part of that weight.", "These states are calculated without spin–orbit coupling, which would split Pt 5d."], "structure": {"cell": {"a": 4.39, "b": 5.489, "c": 9.567}, "sites": [["Mo", "2a", 0, 0, 0], ["Mo", "2b", 0.5, 0, 0.3394], ["Rh", "2a", 0, 0, 0.5008], ["Rh", "2b", 0.5, 0, 0.8382], ["Rh", "4d", 0, 0.25, 0.2566], ["Pt", "4e", 0.5, 0.2481, 0.0888]], "relaxed_in": "r²SCAN", "starting_structure": "a calculated one from the Open Quantum Materials Database"}, "values": {"filled_shells": {"Mo 4d": {"electrons_per_atom": 5.1, "centre_eV": -3.46, "lower_mark_eV": -6.3, "upper_mark_eV": -0.9}, "Rh 4d": {"electrons_per_atom": 8.2, "centre_eV": -3.28, "lower_mark_eV": -5.8, "upper_mark_eV": -1.0}, "Pt 5d": {"electrons_per_atom": 8.8, "centre_eV": -4.44, "lower_mark_eV": -6.4, "upper_mark_eV": -1.6}}, "states_at_the_fermi_level_per_eV_per_atom": 0.87, "mean_states_per_eV_per_atom_in_ranges_from_the_fermi_level": {"−1.5 to 0 eV": 0.76, "−0.3 to 0 eV": 0.83, "0 to 0.3 eV": 1.08, "0 to 1.5 eV": 1.15}, "shares_at_the_fermi_level_percent": {"Rh 4d": 54, "Mo 4d": 25, "Pt 5d": 17, "the rest": 5}, "states_at_the_fermi_level_per_eV_per_atom_of_its_element": {"Mo 4d": 0.86, "Rh 4d": 0.95, "Pt 5d": 0.58}}, "ground_state": {"method": "r²SCAN", "program": "our DFT code", "energy_above_hull_meV_per_atom": 29, "magnetic_order": "none"}, "notes_on_the_results": {"notes": ["Within 1.5 eV of the Fermi level the density of states, per eV and atom and averaged over about 0.1 eV, is highest (1.58) at the lower end of that range. Within 1.5 eV of the Fermi level it is lowest (0.55) at −0.75 eV."]}, "run_times": {"this_property": ["Our DFT code, r²SCAN single point with density of states (8 atoms, 8×8×8 k-mesh, 2,940-point k-mesh for the density of states): 57 s on 16 vCPUs (Intel Xeon)."]}}